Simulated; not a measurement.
{"formula": "LaInGeS4", "space_group": "P2_1", "property": "point defect", "of": {"defect": "La on In's site"}, "method": {"name": "HSE06 supercell at one k-point, with the atoms held where r²SCAN+rVV10 left them after a search in PBEsol, and corrected for its size", "program": "VASP 6.6.1, with our DFT code for the band gap and the permittivities, and pydefect 0.10.1 for the correction"}, "notes": ["Charges from +2 to 0 were calculated, in a supercell of 56 atoms whose images lie 11.3 Å apart. There, at one mean-value k-point, away from Γ, VASP relaxed eleven defect structures with PBEsol, and then, with r²SCAN+rVV10, the best at each charge that the defect held. A relaxation stops, often at its first step in the second functional, once it is predicted to gain under 4 meV more in the first or 8 meV in the second, and that gain is counted. One that runs out of steps may have up to 50 meV left. The size correction (after Kumagai and Oba) uses a static permittivity of 15.1 to 19.4 by axis.", "VASP then ran HSE06 on four of the defect's structures and on the perfect cell, with the atoms held. Those are the states that were stable in r²SCAN or might become so, with any other spin that lay lowest in PBEsol but that neither of the two could hold, and the hybrid hasn't tested any other charge. The valence-band top is the perfect cell's highest level, moved by r²SCAN's step from its k-point to the true top, and the gap of 2.2 eV is HSE06's by our DFT code.", "Only the nearest neighbours are listed, so longer bonds may be left out.", "The remaining notes are on the crystal's structure and ground state.", "The gap in r²SCAN+rVV10 is typically 20 to 30% too narrow, by our tests."], "caution": "The crystal's structure or ground state is in some doubt; see the notes after the results.", "structure": {"cell": {"a": 6.658, "b": 6.712, "c": 8.517, "beta": 107.42}, "sites": [["La", "2a", 0.2355, 0, 0.0554], ["In", "2a", 0.2801, 0.0933, 0.5676], ["Ge", "2a", 0.2111, 0.5316, 0.8064], ["S", "2a", 0.0244, 0.2744, 0.2364], ["S", "2a", 0.0147, 0.2599, 0.7778], ["S", "2a", 0.4046, 0.5675, 0.0688], ["S", "2a", 0.4103, 0.5181, 0.6423]], "relaxed_in": "r²SCAN+rVV10", "starting_structure": "a calculated one from the Open Quantum Materials Database"}, "values": {"host_band_gap_eV": 2.17, "stable_charges": [2, 0], "further_charges_may_be_stable": true, "transition_levels": [{"charges": "+2/0", "above_valence_band_eV": 1.24, "below_conduction_band_eV": 0.93}]}, "ground_state": {"method": "r²SCAN+rVV10", "program": "our DFT code", "energy_above_hull_meV_per_atom": 126, "magnetic_order": "none"}, "notes_on_the_results": {"notes": ["As the Fermi level rises through the gap, the defect's charge goes from +2 to 0. (+2/0) lies 1.24 eV above the valence-band top and 0.93 eV below the conduction-band bottom. It takes more than one electron at once (negative U), and there the charge +1 lies 0.36 eV higher. No negative state was found to be stable in the gap.", "Counting from the valence-band top, the study from r²SCAN+rVV10's energies, in the same gap, has (+2/0) at 1.14 eV.", "At a charge of +2, it has 8 S at 3.04 to 3.38 Å, where In had 5 S at 2.99 to 3.18 Å, and lies 0.4 Å off the site. At a charge of 0, it has 6 S at 2.66 to 3.23 Å, where In had 5 S at 2.99 to 3.18 Å, and lies 0.5 Å off the site, and 2 S atoms have moved 0.7 Å off their sites.", "Where La has a partly filled d or f shell, its levels are less sure, since its structures and spins come from semilocal functionals, and a hybrid too can misplace such a shell. Much of the conduction-band bottom lies on La, whose 4f levels r²SCAN+rVV10 misplaces, so the defect's levels are less sure than usual. No run was made at a negative charge, since the search stops where PBEsol shows no level of the defect's own for more electrons, so such a state isn't ruled out.", "The remaining notes are on the crystal's structure and ground state.", "The crystal's relaxation moved far from the starting structure."], "on_the_method": {"known_error": "This sort of defect wasn't checked systematically, but donors' levels deeper than 0.1 eV were 0.3 eV from measured ones on average, and anion vacancies' 0.5 eV."}}, "run_times": {"this_property": ["Our DFT code, r²SCAN single point (14 atoms, 24 k-points): 12 s on 4 vCPUs (AMD EPYC).", "Our DFT code, r²SCAN single point (14 atoms, 120 k-points): 12 s on 16 vCPUs (AMD EPYC).", "Our DFT code, r²SCAN single point with band energies, 2 runs (14 atoms, 24 k-points): 17 s (bands at 74 k-points) and 19 s (bands at 85 k-points) on 16 vCPUs (AMD EPYC).", "Our DFT code, r²SCAN single point with band energies (14 atoms, 60 k-points, bands at 4 k-points): 20 s on 4 vCPUs (AMD EPYC).", "Our DFT code, HSE06 single point with band energies (14 atoms, 24 k-points, bands at 4 k-points): 2.7 min on 16 vCPUs (AMD EPYC).", "Our DFT code, r²SCAN DFPT Γ-point phonons, permittivity and Born charges with their ground state (14 atoms, 48 k-points, further k-points of its own for the field's response): 83 s on 16 vCPUs (AMD EPYC).", "pydefect, finite-size charge corrections, 19 runs: 2 to 6 s each on 4 vCPUs, summing to 52 s.", "Its runs, timed or not, include those on the perfect crystal, and the semilocal search for the defect's structures."]}}